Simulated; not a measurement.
{"formula": "C6H9NO4", "space_group": "P2_12_12_1", "property": "electric field gradients and quadrupole couplings", "method": {"name": "r²SCAN+rVV10", "program": "dft", "known_error": "In our tests on 74 crystals, 83 quadrupole couplings of various elements lay typically 10% from the measured ones, and within 25% four times in five, though small ones can be far off."}, "notes": ["The gradients are for atoms at rest. Vzz is the tensor's principal value of largest size. A coupling is the size of eQVzz/h, for the isotope's tabulated quadrupole moment Q (Stone, IAEA, INDC(NDS)-0833, 2021). A site's number counts its element's sites in the structure's order.", "Our tests had no ²H, and no ¹⁴N in a molecule. Where water or a CH₃, NH₃ or NH₄ group turns, a measured coupling is an average, and can be far smaller.", "The remaining notes are on the crystal's structure and ground state.", "In a crystal of molecules, the gap in r²SCAN+rVV10 was typically 35 to 45% narrower than by G₀W₀ in our tests."], "caution": "Some of these results are doubtful; see the notes after them.", "structure": {"cell": {"a": 5.898, "b": 10.435, "c": 10.351}, "sites": [["C", "4a", 0.0095, 0.0499, 0.1885], ["C", "4a", 0.0285, 0.4271, 0.3905], ["C", "4a", 0.0958, 0.4692, 0.5282], ["C", "4a", 0.1677, 0.4792, 0.9969], ["C", "4a", 0.1826, 0.3524, 0.9267], ["C", "4a", 0.2452, 0.3583, 0.3487], ["H", "4a", 0.0181, 0.3311, 0.883], ["H", "4a", 0.0553, 0.471, 0.0799], ["H", "4a", 0.1467, 0.0236, 0.855], ["H", "4a", 0.1073, 0.384, 0.5898], ["H", "4a", 0.1311, 0.7195, 0.265], ["H", "4a", 0.2222, 0.2751, 0.9944], ["H", "4a", 0.2014, 0.1137, 0.6079], ["H", "4a", 0.2232, 0.6405, 0.7446], ["H", "4a", 0.2369, 0.2594, 0.3828], ["O", "4a", 0.0453, 0.0636, 0.9186], ["O", "4a", 0.0739, 0.5744, 0.9123], ["O", "4a", 0.1529, 0.8419, 0.1203], ["O", "4a", 0.1718, 0.0611, 0.2636], ["N", "4a", 0.1448, 0.6428, 0.3258]], "relaxed_in": "r²SCAN+rVV10", "starting_structure": "a measured one from the Crystallography Open Database"}, "values": {"sites": {"C1": {"Vzz_1e21_V_per_m2": 3.62, "asymmetry": 0.45}, "C2": {"Vzz_1e21_V_per_m2": 2.89, "asymmetry": 0.21}, "C3": {"Vzz_1e21_V_per_m2": 2.85, "asymmetry": 0.25}, "C4": {"Vzz_1e21_V_per_m2": 4.03, "asymmetry": 0.24}, "C5": {"Vzz_1e21_V_per_m2": 3.24, "asymmetry": 0.15}, "C6": {"Vzz_1e21_V_per_m2": 4.22, "asymmetry": 0.35}, "H1": {"Vzz_1e21_V_per_m2": 2.68, "asymmetry": 0.08, "isotope": "2H", "quadrupole_coupling_size_MHz": 0.185, "highest_NQR_line_MHz": 0.143}, "H2": {"Vzz_1e21_V_per_m2": 2.69, "asymmetry": 0.05, "isotope": "2H", "quadrupole_coupling_size_MHz": 0.186, "highest_NQR_line_MHz": 0.142}, "H3": {"Vzz_1e21_V_per_m2": 3.24, "asymmetry": 0.17, "isotope": "2H", "quadrupole_coupling_size_MHz": 0.224, "highest_NQR_line_MHz": 0.178}, "H4": {"Vzz_1e21_V_per_m2": 2.62, "asymmetry": 0.07, "isotope": "2H", "quadrupole_coupling_size_MHz": 0.181, "highest_NQR_line_MHz": 0.139}, "H5": {"Vzz_1e21_V_per_m2": 3.1, "asymmetry": 0.18, "isotope": "2H", "quadrupole_coupling_size_MHz": 0.214, "highest_NQR_line_MHz": 0.17}, "H6": {"Vzz_1e21_V_per_m2": 2.68, "asymmetry": 0.09, "isotope": "2H", "quadrupole_coupling_size_MHz": 0.185, "highest_NQR_line_MHz": 0.143}, "H7": {"Vzz_1e21_V_per_m2": 3.2, "asymmetry": 0.18, "isotope": "2H", "quadrupole_coupling_size_MHz": 0.221, "highest_NQR_line_MHz": 0.176}, "H8": {"Vzz_1e21_V_per_m2": 2.64, "asymmetry": 0.05, "isotope": "2H", "quadrupole_coupling_size_MHz": 0.183, "highest_NQR_line_MHz": 0.139}, "H9": {"Vzz_1e21_V_per_m2": 2.6, "asymmetry": 0.07, "isotope": "2H", "quadrupole_coupling_size_MHz": 0.18, "highest_NQR_line_MHz": 0.138}, "O1": {"Vzz_1e21_V_per_m2": 16.3, "asymmetry": 0.87, "isotope": "17O", "quadrupole_coupling_size_MHz": 10.1, "highest_NQR_line_MHz": 2.73}, "O2": {"Vzz_1e21_V_per_m2": -19.8, "asymmetry": 0.81, "isotope": "17O", "quadrupole_coupling_size_MHz": 12.2, "highest_NQR_line_MHz": 3.34}, "O3": {"Vzz_1e21_V_per_m2": 16.0, "asymmetry": 0.97, "isotope": "17O", "quadrupole_coupling_size_MHz": 9.89, "highest_NQR_line_MHz": 2.63}, "O4": {"Vzz_1e21_V_per_m2": -14.0, "asymmetry": 0.48, "isotope": "17O", "quadrupole_coupling_size_MHz": 8.65, "highest_NQR_line_MHz": 2.49}, "N": {"Vzz_1e21_V_per_m2": -7.52, "asymmetry": 0.27, "Vzz_axis": "at 88° to the line to its nearest atom, an H", "isotope": "14N", "quadrupole_coupling_size_MHz": 3.72, "highest_NQR_line_MHz": 3.04}}}, "ground_state": {"method": "r²SCAN+rVV10", "program": "dft", "energy_above_hull_meV_per_atom": 221, "magnetic_order": "none"}, "notes_on_the_results": {"notes": ["By Löwdin's projections, N's p orbital along the axis of Vzz holds 1.60 electrons, and the two across it 1.24 each on average. These counts move charge from anions to cations, so they compare only between sites with like neighbours, and to about 0.03 electron. In our tests such counts followed large changes of a gradient, but not always those of about 10%.", "Where the asymmetry is near 1, Vzz's sign and axis say little.", "The remaining notes are on the crystal's structure and ground state.", "Its volume ends 6% smaller than in the measured structure from which it began. The calculation leaves out thermal and zero-point expansion."]}, "run_times": {"this_property": ["r²SCAN+rVV10 single point with electric field gradients (80 atoms, 60 k-points): 25 s on 16 vCPUs (Intel Xeon).", "r²SCAN+rVV10 single point (80 atoms, 60 k-points): 35 s on 16 vCPUs (AMD EPYC).", "Together these used 16 vCPU-minutes."]}}